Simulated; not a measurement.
{"formula": "BaHfSi2O7", "space_group": "C2", "property": "band gap under pressure", "method": {"name": "r²SCAN, from cells of slightly less and more volume with the shape and atoms relaxed, at 0 K", "program": "dft", "known_error": "In our tests of r²SCAN on nine mostly stiff crystals without moments, the gap's dE/d ln V was on average 1.0 eV from the measured one and its dE/dP 7 meV per GPa, though a soft crystal's error per GPa can be many times that."}, "notes": ["The slopes leave out spin–orbit coupling, which can change them.", "The remaining notes are on the crystal's structure and ground state.", "The gap in r²SCAN is typically 20 to 30% too narrow, by our tests."], "caution": "Some of these results are doubtful; see the notes after them.", "structure": {"cell": {"a": 7.177, "b": 8.806, "c": 4.706, "beta": 99.01}, "sites": [["Ba", "2a", 0, 0, 0], ["Hf", "2a", 0, 0.5934, 0], ["Si", "4c", 0.2068, 0.27, 0.4304], ["O", "2b", 0, 0.202, 0.5], ["O", "4c", 0.1473, 0.7687, 0.2733], ["O", "4c", 0.1626, 0.4291, 0.2522], ["O", "4c", 0.211, 0.6444, 0.7728]], "relaxed_in": "r²SCAN", "starting_structure": "a calculated one from the Alexandria database"}, "values": {"gap_slope_with_pressure_meV_per_GPa": null, "gap_slope_with_log_volume_eV": null, "least_direct_gap_slope_with_log_volume_eV": null, "hydrostatic_bulk_modulus_GPa": 131}, "ground_state": {"method": "r²SCAN", "program": "dft", "energy_above_hull_meV_per_atom": 80, "band_gap_eV": 5.48, "band_gap_with_spin_orbit_eV": 5.44, "magnetic_order": "none"}, "notes_on_the_results": {"notes": ["With 2% less and more volume (steps of 0.02 in ln V), and the shape and atoms relaxed, the pressure changes by +2.61 and −2.64 GPa, which is a bulk modulus of 131 GPa. Each 1% of volume changes a by 0.20%, b by 0.59% and c by 0.26%, and the angles too.", "The r²SCAN gap changes by +81 meV when squeezed and by −110 meV when stretched. Those make no single slope. The squeezed side alone gives a dE/d ln V of −4.04 eV and the stretched side −5.52, and neither counts as a result.", "The least direct gap changes by +81 meV when squeezed and by −105 meV when stretched. Those make no single slope. The squeezed side alone gives a dE/d ln V of −4.06 eV and the stretched side −5.24, and neither counts as a result."]}, "run_times": {"this_property": ["r²SCAN relaxation in a fixed cell, 9 runs (11 atoms, 288 k-points): from 12 s (4 steps) to 32 s (5 steps) on 16 vCPUs, summing to 3.1 min.", "r²SCAN single point with band energies, 3 runs (11 atoms, 75 k-points): from 16 s (bands at 46 k-points) to 20 s (bands at 75 k-points) on 4 vCPUs (Intel Xeon), summing to 55 s.", "Together these used 54 vCPU-minutes."]}}